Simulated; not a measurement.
{"formula": "Sr6Fe(CN2)2N3", "space_group": "P2_12_12", "property": "shifts of the vibrations at Γ with pressure", "method": {"name": "harmonic modes at Γ, from force constants by displacements in r²SCAN, in cells with 2% less and more volume, with the shape and atoms relaxed, in the same magnetic order", "program": "The DFT code, with our own scripts for the modes and their slopes", "known_error": "We haven't tested a magnet's slopes against measurement, but in 14 insulators without moments, half of 62 measured slopes, all under 10 cm⁻¹ per GPa, were met within 0.4."}, "notes": ["A Grüneisen parameter is −d ln ν/d ln V, and a slope is that times the frequency over the bulk modulus, both at zero pressure and 0 K.", "Under 50 cm⁻¹ neither a Grüneisen parameter nor a slope counts as a value, since a small error in the forces can change them much.", "In our tests, two codes' Grüneisen parameters differed by up to 0.15 for lines above 170 cm⁻¹, and mostly by up to 0.4 for those from 90 to 150, and none under 90 was compared. For a line near 90 cm⁻¹ that pressure softens fast, they were −5.9 and −4.4.", "Polar modes are taken at their transverse frequencies.", "The magnetic order lowers the symmetry, and so splits some lines. Their means are given.", "Wavevectors q are in the reciprocal axes of the conventional cell.", "The remaining notes are on the crystal's structure and ground state.", "r²SCAN can choose the wrong magnetic order, or give one to a crystal that really has none."], "caution": "The crystal's structure or ground state is in some doubt; see the notes after the results.", "structure": {"cell": {"a": 9.91, "b": 14.722, "c": 3.851}, "sites": [["Sr", "4c", 0.0712, 0.3903, 0.4457], ["Sr", "4c", 0.099, 0.8333, 0.9858], ["Sr", "4c", 0.244, 0.5572, 0.9459], ["Fe", "2a", 0, 0, 0.5181], ["C", "4c", 0.2266, 0.2195, 0.6794], ["N", "2b", 0, 0.5, 0.9384], ["N", "4c", 0.1333, 0.2484, 0.8591], ["N", "4c", 0.1681, 0.9448, 0.5221], ["N", "4c", 0.1712, 0.6922, 0.4713]], "relaxed_in": "r²SCAN", "starting_structure": "a measured one from the Crystallography Open Database"}, "values": {"highest_mode_slope_cm-1_per_GPa": 5.1, "highest_mode_gruneisen_parameter": 0.15, "least_gruneisen_parameter_of_modes_from_50_cm-1": 0.11, "modes": [{"frequency_cm-1": 36, "symmetry": "A", "allowed_in": "Raman", "gruneisen_parameter": null, "slope_cm-1_per_GPa": null, "kinetic_energy_and_motion": "Sr 82%"}, {"frequency_cm-1": 46, "symmetry": "B2", "allowed_in": "Raman and infrared", "gruneisen_parameter": null, "slope_cm-1_per_GPa": null, "kinetic_energy_and_motion": "Sr 79%"}, {"frequency_cm-1": 70, "symmetry": "A", "allowed_in": "Raman", "gruneisen_parameter": 1.2, "slope_cm-1_per_GPa": 1.4, "kinetic_energy_and_motion": "Sr 81%"}, {"frequency_cm-1": 72, "symmetry": "B2", "allowed_in": "Raman and infrared", "gruneisen_parameter": 2.1, "slope_cm-1_per_GPa": 2.4, "kinetic_energy_and_motion": "Sr 94%"}, {"frequency_cm-1": 73, "symmetry": "B3", "allowed_in": "Raman and infrared", "gruneisen_parameter": 0.9, "slope_cm-1_per_GPa": 1.1, "kinetic_energy_and_motion": "Sr 92%"}, {"frequency_cm-1": 74, "symmetry": "B3", "allowed_in": "Raman and infrared", "gruneisen_parameter": 1.8, "slope_cm-1_per_GPa": 2.2, "kinetic_energy_and_motion": "Sr 80%"}, {"frequency_cm-1": 78, "symmetry": "A", "allowed_in": "Raman", "gruneisen_parameter": 1.5, "slope_cm-1_per_GPa": 1.9, "kinetic_energy_and_motion": "Sr 86%"}, {"frequency_cm-1": 80, "symmetry": "B2", "allowed_in": "Raman and infrared", "gruneisen_parameter": 2.1, "slope_cm-1_per_GPa": 2.8, "kinetic_energy_and_motion": "Sr 59%, N 28%"}, {"frequency_cm-1": 82, "symmetry": "B1", "allowed_in": "Raman and infrared", "gruneisen_parameter": 3.0, "slope_cm-1_per_GPa": 4.1, "kinetic_energy_and_motion": "Sr 73%, N 20%"}, {"frequency_cm-1": 85, "symmetry": "B1", "allowed_in": "Raman and infrared", "gruneisen_parameter": 1.9, "slope_cm-1_per_GPa": 2.6, "kinetic_energy_and_motion": "Sr 95%"}, {"frequency_cm-1": 90, "symmetry": "B3", "allowed_in": "Raman and infrared", "gruneisen_parameter": 1.8, "slope_cm-1_per_GPa": 2.6, "kinetic_energy_and_motion": "Sr 74%, N 16%"}, {"frequency_cm-1": 90, "symmetry": "B1", "allowed_in": "Raman and infrared", "gruneisen_parameter": 1.2, "slope_cm-1_per_GPa": 1.7, "kinetic_energy_and_motion": "Sr 90%"}, {"frequency_cm-1": 91, "symmetry": "A", "allowed_in": "Raman", "gruneisen_parameter": 0.7, "slope_cm-1_per_GPa": 1.1, "kinetic_energy_and_motion": "Sr 85%"}, {"frequency_cm-1": 93, "symmetry": "B3", "allowed_in": "Raman and infrared", "gruneisen_parameter": 1.9, "slope_cm-1_per_GPa": 2.9, "kinetic_energy_and_motion": "Sr 80%, N 16%"}, {"frequency_cm-1": 100, "symmetry": "B2", "allowed_in": "Raman and infrared", "gruneisen_parameter": 1.2, "slope_cm-1_per_GPa": 2.0, "kinetic_energy_and_motion": "Sr 91%"}, {"frequency_cm-1": 101, "symmetry": "B2", "allowed_in": "Raman and infrared", "gruneisen_parameter": 1.4, "slope_cm-1_per_GPa": 2.3, "kinetic_energy_and_motion": "Sr 95%"}, {"frequency_cm-1": 102, "symmetry": "A", "allowed_in": "Raman", "gruneisen_parameter": 2.1, "slope_cm-1_per_GPa": 3.5, "kinetic_energy_and_motion": "Sr 83%"}, {"frequency_cm-1": 102, "symmetry": "B3", "allowed_in": "Raman and infrared", "gruneisen_parameter": 1.7, "slope_cm-1_per_GPa": 2.8, "kinetic_energy_and_motion": "Sr 83%"}, {"frequency_cm-1": 110, "symmetry": "B3", "allowed_in": "Raman and infrared", "gruneisen_parameter": 0.7, "slope_cm-1_per_GPa": 1.2, "kinetic_energy_and_motion": "Sr 89%"}, {"frequency_cm-1": 110, "symmetry": "A", "allowed_in": "Raman", "gruneisen_parameter": 0.4, "slope_cm-1_per_GPa": 0.8, "kinetic_energy_and_motion": "Sr 75%, N 17%"}, {"frequency_cm-1": 110, "symmetry": "B1", "allowed_in": "Raman and infrared", "gruneisen_parameter": 1.3, "slope_cm-1_per_GPa": 2.4, "kinetic_energy_and_motion": "Sr 94%"}, {"frequency_cm-1": 123, "symmetry": "B2", "allowed_in": "Raman and infrared", "gruneisen_parameter": 1.5, "slope_cm-1_per_GPa": 3.0, "kinetic_energy_and_motion": "Sr 46%, N 46%"}, {"frequency_cm-1": 126, "symmetry": "B1", "allowed_in": "Raman and infrared", "gruneisen_parameter": 1.4, "slope_cm-1_per_GPa": 2.9, "kinetic_energy_and_motion": "Sr 84%"}, {"frequency_cm-1": 126, "symmetry": "B3", "allowed_in": "Raman and infrared", "gruneisen_parameter": 1.2, "slope_cm-1_per_GPa": 2.5, "kinetic_energy_and_motion": "Sr 55%, N 23%"}, {"frequency_cm-1": 133, "symmetry": "B2", "allowed_in": "Raman and infrared", "gruneisen_parameter": 1.3, "slope_cm-1_per_GPa": 2.9, "kinetic_energy_and_motion": "Sr 75%, N 17%"}, {"frequency_cm-1": 133, "symmetry": "A", "allowed_in": "Raman", "gruneisen_parameter": 1.6, "slope_cm-1_per_GPa": 3.4, "kinetic_energy_and_motion": "Sr 62%, N 30%"}, {"frequency_cm-1": 134, "symmetry": "B1", "allowed_in": "Raman and infrared", "gruneisen_parameter": 1.3, "slope_cm-1_per_GPa": 2.9, "kinetic_energy_and_motion": "Sr 43%, N 38%"}, {"frequency_cm-1": 135, "symmetry": "B3", "allowed_in": "Raman and infrared", "gruneisen_parameter": 1.5, "slope_cm-1_per_GPa": 3.4, "kinetic_energy_and_motion": "Sr 50%, N 30%"}, {"frequency_cm-1": 140, "symmetry": "B2", "allowed_in": "Raman and infrared", "gruneisen_parameter": 1.9, "slope_cm-1_per_GPa": 4.3, "kinetic_energy_and_motion": "Sr 64%, Fe 24%"}, {"frequency_cm-1": 141, "symmetry": "A", "allowed_in": "Raman", "gruneisen_parameter": 1.0, "slope_cm-1_per_GPa": 2.3, "kinetic_energy_and_motion": "Sr 70%, N 21%"}, {"frequency_cm-1": 141, "symmetry": "B1", "allowed_in": "Raman and infrared", "gruneisen_parameter": 1.2, "slope_cm-1_per_GPa": 2.9, "kinetic_energy_and_motion": "Sr 85%"}, {"frequency_cm-1": 161, "symmetry": "A", "allowed_in": "Raman", "gruneisen_parameter": 1.8, "slope_cm-1_per_GPa": 4.8, "kinetic_energy_and_motion": "Fe 56%, Sr 24%, N 18%"}, {"frequency_cm-1": 161, "symmetry": "B1", "allowed_in": "Raman and infrared", "gruneisen_parameter": 1.3, "slope_cm-1_per_GPa": 3.5, "kinetic_energy_and_motion": "Sr 67%, Fe 17%"}, {"frequency_cm-1": 165, "symmetry": "B3", "allowed_in": "Raman and infrared", "gruneisen_parameter": 1.4, "slope_cm-1_per_GPa": 3.8, "kinetic_energy_and_motion": "Sr 78%"}, {"frequency_cm-1": 166, "symmetry": "B2", "allowed_in": "Raman and infrared", "gruneisen_parameter": 1.3, "slope_cm-1_per_GPa": 3.5, "kinetic_energy_and_motion": "Sr 92%"}, {"frequency_cm-1": 168, "symmetry": "B1", "allowed_in": "Raman and infrared", "gruneisen_parameter": 1.2, "slope_cm-1_per_GPa": 3.4, "kinetic_energy_and_motion": "Fe 45%, Sr 40%"}, {"frequency_cm-1": 171, "symmetry": "A", "allowed_in": "Raman", "gruneisen_parameter": 1.14, "slope_cm-1_per_GPa": 3.2, "kinetic_energy_and_motion": "Sr 78%, N 19%"}, {"frequency_cm-1": 174, "symmetry": "B2", "allowed_in": "Raman and infrared", "gruneisen_parameter": 1.69, "slope_cm-1_per_GPa": 4.8, "kinetic_energy_and_motion": "Fe 54%, Sr 27%, N 18%"}, {"frequency_cm-1": 177, "symmetry": "B2", "allowed_in": "Raman and infrared", "gruneisen_parameter": 0.95, "slope_cm-1_per_GPa": 2.8, "kinetic_energy_and_motion": "Sr 47%, Fe 29%, N 22%"}, {"frequency_cm-1": 177, "symmetry": "B3", "allowed_in": "Raman and infrared", "gruneisen_parameter": 0.79, "slope_cm-1_per_GPa": 2.3, "kinetic_energy_and_motion": "Sr 50%, Fe 34%, N 16%"}, {"frequency_cm-1": 183, "symmetry": "B1", "allowed_in": "Raman and infrared", "gruneisen_parameter": 1.07, "slope_cm-1_per_GPa": 3.2, "kinetic_energy_and_motion": "Sr 81%"}, {"frequency_cm-1": 186, "symmetry": "B3", "allowed_in": "Raman and infrared", "gruneisen_parameter": 1.36, "slope_cm-1_per_GPa": 4.1, "kinetic_energy_and_motion": "Fe 43%, Sr 26%, N 25%"}, {"frequency_cm-1": 189, "symmetry": "A", "allowed_in": "Raman", "gruneisen_parameter": 1.25, "slope_cm-1_per_GPa": 3.9, "kinetic_energy_and_motion": "Sr 69%, N 23%"}, {"frequency_cm-1": 204, "symmetry": "B3", "allowed_in": "Raman and infrared", "gruneisen_parameter": 1.77, "slope_cm-1_per_GPa": 5.9, "kinetic_energy_and_motion": "N 50%, Sr 22%, C 15%; shifts CN₂ groups"}, {"frequency_cm-1": 206, "symmetry": "B2", "allowed_in": "Raman and infrared", "gruneisen_parameter": 1.86, "slope_cm-1_per_GPa": 6.3, "kinetic_energy_and_motion": "N 64%"}, {"frequency_cm-1": 206, "symmetry": "A", "allowed_in": "Raman", "gruneisen_parameter": 1.93, "slope_cm-1_per_GPa": 6.5, "kinetic_energy_and_motion": "N 48%, Sr 37%; shifts CN₂ groups"}, {"frequency_cm-1": 210, "symmetry": "A", "allowed_in": "Raman", "gruneisen_parameter": 2.04, "slope_cm-1_per_GPa": 7.0, "kinetic_energy_and_motion": "N 54%, Sr 29%"}, {"frequency_cm-1": 214, "symmetry": "B3", "allowed_in": "Raman and infrared", "gruneisen_parameter": 2.39, "slope_cm-1_per_GPa": 8.3, "kinetic_energy_and_motion": "N 74%"}, {"frequency_cm-1": 216, "symmetry": "B2", "allowed_in": "Raman and infrared", "gruneisen_parameter": 1.77, "slope_cm-1_per_GPa": 6.3, "kinetic_energy_and_motion": "N 66%"}, {"frequency_cm-1": 225, "symmetry": "B1", "allowed_in": "Raman and infrared", "gruneisen_parameter": 2.01, "slope_cm-1_per_GPa": 7.4, "kinetic_energy_and_motion": "N 70%"}, {"frequency_cm-1": 225, "symmetry": "A", "allowed_in": "Raman", "gruneisen_parameter": 2.47, "slope_cm-1_per_GPa": 9.1, "kinetic_energy_and_motion": "N 80%; turns CN₂ groups"}, {"frequency_cm-1": 233, "symmetry": "B1", "allowed_in": "Raman and infrared", "gruneisen_parameter": 2.06, "slope_cm-1_per_GPa": 7.9, "kinetic_energy_and_motion": "N 73%"}, {"frequency_cm-1": 236, "symmetry": "B3", "allowed_in": "Raman and infrared", "gruneisen_parameter": 2.23, "slope_cm-1_per_GPa": 8.6, "kinetic_energy_and_motion": "N 85%; turns CN₂ groups"}, {"frequency_cm-1": 236, "symmetry": "B2", "allowed_in": "Raman and infrared", "gruneisen_parameter": 2.29, "slope_cm-1_per_GPa": 8.8, "kinetic_energy_and_motion": "N 81%"}, {"frequency_cm-1": 240, "symmetry": "B3", "allowed_in": "Raman and infrared", "gruneisen_parameter": 1.93, "slope_cm-1_per_GPa": 7.6, "kinetic_energy_and_motion": "N 90%"}, {"frequency_cm-1": 244, "symmetry": "B1", "allowed_in": "Raman and infrared", "gruneisen_parameter": 1.51, "slope_cm-1_per_GPa": 6.0, "kinetic_energy_and_motion": "N 91%; turns CN₂ groups"}, {"frequency_cm-1": 252, "symmetry": "B2", "allowed_in": "Raman and infrared", "gruneisen_parameter": 1.86, "slope_cm-1_per_GPa": 7.7, "kinetic_energy_and_motion": "N 83%"}, {"frequency_cm-1": 256, "symmetry": "B2", "allowed_in": "Raman and infrared", "gruneisen_parameter": 1.68, "slope_cm-1_per_GPa": 7.0, "kinetic_energy_and_motion": "N 87%; turns CN₂ groups"}, {"frequency_cm-1": 258, "symmetry": "A", "allowed_in": "Raman", "gruneisen_parameter": 1.72, "slope_cm-1_per_GPa": 7.3, "kinetic_energy_and_motion": "N 87%"}, {"frequency_cm-1": 259, "symmetry": "B3", "allowed_in": "Raman and infrared", "gruneisen_parameter": 1.72, "slope_cm-1_per_GPa": 7.3, "kinetic_energy_and_motion": "N 85%; turns CN₂ groups"}, {"frequency_cm-1": 266, "symmetry": "B1", "allowed_in": "Raman and infrared", "gruneisen_parameter": 1.61, "slope_cm-1_per_GPa": 7.0, "kinetic_energy_and_motion": "N 95%"}, {"frequency_cm-1": 273, "symmetry": "A", "allowed_in": "Raman", "gruneisen_parameter": 1.67, "slope_cm-1_per_GPa": 7.5, "kinetic_energy_and_motion": "N 92%"}, {"frequency_cm-1": 279, "symmetry": "B1", "allowed_in": "Raman and infrared", "gruneisen_parameter": 1.45, "slope_cm-1_per_GPa": 6.6, "kinetic_energy_and_motion": "N 84%"}, {"frequency_cm-1": 280, "symmetry": "A", "allowed_in": "Raman", "gruneisen_parameter": 1.42, "slope_cm-1_per_GPa": 6.5, "kinetic_energy_and_motion": "N 86%"}, {"frequency_cm-1": 309, "symmetry": "B1", "allowed_in": "Raman and infrared", "gruneisen_parameter": 1.35, "slope_cm-1_per_GPa": 6.8, "kinetic_energy_and_motion": "N 61%, Sr 20%, C 19%; shifts CN₂ groups"}, {"frequency_cm-1": 341, "symmetry": "B3", "allowed_in": "Raman and infrared", "gruneisen_parameter": 1.04, "slope_cm-1_per_GPa": 5.8, "kinetic_energy_and_motion": "N 94%"}, {"frequency_cm-1": 344, "symmetry": "B2", "allowed_in": "Raman and infrared", "gruneisen_parameter": 1.05, "slope_cm-1_per_GPa": 5.9, "kinetic_energy_and_motion": "N 92%"}, {"frequency_cm-1": 371, "symmetry": "B2", "allowed_in": "Raman and infrared", "gruneisen_parameter": 1.03, "slope_cm-1_per_GPa": 6.2, "kinetic_energy_and_motion": "N 92%"}, {"frequency_cm-1": 379, "symmetry": "B3", "allowed_in": "Raman and infrared", "gruneisen_parameter": 1.1, "slope_cm-1_per_GPa": 6.8, "kinetic_energy_and_motion": "N 92%"}, {"frequency_cm-1": 382, "symmetry": "A", "allowed_in": "Raman", "gruneisen_parameter": 1.23, "slope_cm-1_per_GPa": 7.7, "kinetic_energy_and_motion": "N 94%"}, {"frequency_cm-1": 384, "symmetry": "B1", "allowed_in": "Raman and infrared", "gruneisen_parameter": 1.23, "slope_cm-1_per_GPa": 7.8, "kinetic_energy_and_motion": "N 92%"}, {"frequency_cm-1": 397, "symmetry": "B2", "allowed_in": "Raman and infrared", "gruneisen_parameter": 1.0, "slope_cm-1_per_GPa": 6.5, "kinetic_energy_and_motion": "N 95%"}, {"frequency_cm-1": 414, "symmetry": "B3", "allowed_in": "Raman and infrared", "gruneisen_parameter": 0.97, "slope_cm-1_per_GPa": 6.5, "kinetic_energy_and_motion": "N 92%"}, {"frequency_cm-1": 611, "symmetry": "B2", "allowed_in": "Raman and infrared", "gruneisen_parameter": 0.67, "slope_cm-1_per_GPa": 6.7, "kinetic_energy_and_motion": "N 72%, Fe 26%; stretches Fe–N"}, {"frequency_cm-1": 614, "symmetry": "B3", "allowed_in": "Raman and infrared", "gruneisen_parameter": 0.67, "slope_cm-1_per_GPa": 6.7, "kinetic_energy_and_motion": "N 72%, Fe 26%; stretches Fe–N"}, {"frequency_cm-1": 626, "symmetry": "A", "allowed_in": "Raman", "gruneisen_parameter": 0.61, "slope_cm-1_per_GPa": 6.2, "kinetic_energy_and_motion": "N 98%; stretches Fe–N"}, {"frequency_cm-1": 629, "symmetry": "B1", "allowed_in": "Raman and infrared", "gruneisen_parameter": 0.62, "slope_cm-1_per_GPa": 6.3, "kinetic_energy_and_motion": "N 99%; stretches Fe–N"}, {"frequency_cm-1": 667, "symmetry": "A", "allowed_in": "Raman", "gruneisen_parameter": 0.13, "slope_cm-1_per_GPa": 1.4, "kinetic_energy_and_motion": "C 73%, N 26%; bends CN₂ groups"}, {"frequency_cm-1": 667, "symmetry": "B3", "allowed_in": "Raman and infrared", "gruneisen_parameter": 0.13, "slope_cm-1_per_GPa": 1.4, "kinetic_energy_and_motion": "C 73%, N 26%; bends CN₂ groups"}, {"frequency_cm-1": 667, "symmetry": "B2", "allowed_in": "Raman and infrared", "gruneisen_parameter": 0.13, "slope_cm-1_per_GPa": 1.4, "kinetic_energy_and_motion": "C 73%, N 27%; bends CN₂ groups"}, {"frequency_cm-1": 667, "symmetry": "B1", "allowed_in": "Raman and infrared", "gruneisen_parameter": 0.13, "slope_cm-1_per_GPa": 1.4, "kinetic_energy_and_motion": "C 73%, N 27%; bends CN₂ groups"}, {"frequency_cm-1": 676, "symmetry": "B3", "allowed_in": "Raman and infrared", "gruneisen_parameter": 0.11, "slope_cm-1_per_GPa": 1.2, "kinetic_energy_and_motion": "C 73%, N 26%; turns CN₂ groups"}, {"frequency_cm-1": 676, "symmetry": "B2", "allowed_in": "Raman and infrared", "gruneisen_parameter": 0.11, "slope_cm-1_per_GPa": 1.2, "kinetic_energy_and_motion": "C 74%, N 25%; turns CN₂ groups"}, {"frequency_cm-1": 676, "symmetry": "A", "allowed_in": "Raman", "gruneisen_parameter": 0.11, "slope_cm-1_per_GPa": 1.2, "kinetic_energy_and_motion": "C 73%, N 26%; turns CN₂ groups"}, {"frequency_cm-1": 679, "symmetry": "B1", "allowed_in": "Raman and infrared", "gruneisen_parameter": 0.13, "slope_cm-1_per_GPa": 1.4, "kinetic_energy_and_motion": "C 72%, N 27%; turns CN₂ groups"}, {"frequency_cm-1": 1284, "symmetry": "B2", "allowed_in": "Raman and infrared", "gruneisen_parameter": 0.15, "slope_cm-1_per_GPa": 3.1, "kinetic_energy_and_motion": "N 100%; stretches C–N symmetrically"}, {"frequency_cm-1": 1284, "symmetry": "B1", "allowed_in": "Raman and infrared", "gruneisen_parameter": 0.15, "slope_cm-1_per_GPa": 3.1, "kinetic_energy_and_motion": "N 100%; stretches C–N symmetrically"}, {"frequency_cm-1": 1284, "symmetry": "B3", "allowed_in": "Raman and infrared", "gruneisen_parameter": 0.15, "slope_cm-1_per_GPa": 3.2, "kinetic_energy_and_motion": "N 100%; stretches C–N symmetrically"}, {"frequency_cm-1": 1284, "symmetry": "A", "allowed_in": "Raman", "gruneisen_parameter": 0.15, "slope_cm-1_per_GPa": 3.2, "kinetic_energy_and_motion": "N 100%; stretches C–N symmetrically"}, {"frequency_cm-1": 2012, "symmetry": "B3", "allowed_in": "Raman and infrared", "gruneisen_parameter": 0.17, "slope_cm-1_per_GPa": 5.5, "kinetic_energy_and_motion": "C 70%, N 30%; stretches C–N antisymmetrically"}, {"frequency_cm-1": 2013, "symmetry": "A", "allowed_in": "Raman", "gruneisen_parameter": 0.17, "slope_cm-1_per_GPa": 5.5, "kinetic_energy_and_motion": "C 70%, N 30%; stretches C–N antisymmetrically"}, {"frequency_cm-1": 2042, "symmetry": "B2", "allowed_in": "Raman and infrared", "gruneisen_parameter": 0.16, "slope_cm-1_per_GPa": 5.3, "kinetic_energy_and_motion": "C 69%, N 31%; stretches C–N antisymmetrically"}, {"frequency_cm-1": 2053, "symmetry": "B1", "allowed_in": "Raman and infrared", "gruneisen_parameter": 0.15, "slope_cm-1_per_GPa": 5.1, "kinetic_energy_and_motion": "C 69%, N 31%; stretches C–N antisymmetrically"}], "bulk_modulus_GPa": 61, "percent_change_of_axes_for_1_percent_of_volume": {"a": 0.25, "b": 0.36, "c": 0.4}}, "ground_state": {"method": "r²SCAN", "program": "dft", "energy_above_hull_meV_per_atom": 0, "magnetic_order": "antiferromagnetic", "kind_of_order_is_decided_in_this_method": false}, "notes_on_the_results": {"notes": ["Its harmonic spectrum, by frozen waves, leaves it unsettled whether any mode is imaginary. The lowest came out at 108i cm⁻¹ at q = (1/2, 1/2, 0). Harmonic force constants are symmetric, but those from this crystal's frozen waves depart from that by up to 1.2 eV/Å², where under 0.01 is usual. So the waves' forces are unsound, perhaps because the electrons didn't keep one state as the atoms moved, and they don't show whether the crystal would distort. The same may have spoilt the numbers here.", "The remaining notes are on the crystal's structure and ground state.", "Without a U, the gap in r²SCAN of a compound with moments on an open d shell can be several times too narrow."]}, "run_times": {"this_property": ["r²SCAN relaxation in a fixed cell, 7 runs (64 atoms, 40 k-points, spin-polarised): from 4.6 min (3 steps) to 7.5 min (5 steps) on 16 vCPUs (AMD EPYC), summing to 41 min.", "r²SCAN finite-difference Γ-point phonons with their ground state, 3 runs (64 atoms, 24 k-points, spin-polarised): 2.0 to 4.7 h each on 16 vCPUs (AMD EPYC), summing to 8.8 h.", "Together these used 152 vCPU-hours."]}}